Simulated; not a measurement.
{"formula": "Bi2Mo3O12", "space_group": "P2_1/c", "property": "point defect", "of": {"defect": "F on O's site", "site": ["O", "4e", 0.3754, 0.2069, 0.4284]}, "method": {"name": "HSE06 supercell at one k-point, with the atoms held where r²SCAN left them after a search in PBEsol, and corrected for its size", "program": "VASP 6.6.1, with our DFT code for the band gap and the permittivities, and pydefect 0.10.1 for the correction", "known_error": "Twenty donors' levels were 0.13 eV from measured ones on average, but the eight deeper than 0.1 eV were 0.3 off and the worst 1.2."}, "notes": ["Only the nearest neighbours are listed, so longer bonds may be left out.", "In such a compound of Bi and Mo, HSE06's gap may be too wide as well as too narrow, and the levels' depths err with it.", "The remaining notes are on the crystal's structure and ground state.", "With spin–orbit coupling a gap in r²SCAN is usually too narrow, so it needn't be nearer the real one than the gap without."], "caution": "Some of these results are doubtful; see the notes after them.", "values": {"host_band_gap_eV": 3.68, "stable_charges": [1, 0], "further_charges_may_be_stable": true, "transition_levels": [{"charges": "+1/0", "above_valence_band_eV": 2.84, "below_conduction_band_eV": 0.84}]}, "structure": {"cell": {"a": 7.709, "b": 11.463, "c": 11.951, "beta": 114.61}, "sites": [["Bi", "4e", 0.09, 0.1294, 0.4181], ["Bi", "4e", 0.2634, 0.6329, 0.7562], ["Mo", "4e", 0.0435, 0.6139, 0.4191], ["Mo", "4e", 0.2601, 0.1321, 0.8006], ["Mo", "4e", 0.4241, 0.6501, 0.1073], ["O", "4e", 0.0444, 0.2087, 0.8007], ["O", "4e", 0.0606, 0.0542, 0.2394], ["O", "4e", 0.1276, 0.2108, 0.0783], ["O", "4e", 0.1345, 0.5493, 0.5777], ["O", "4e", 0.1564, 0.0584, 0.6603], ["O", "4e", 0.2219, 0.6962, 0.1489], ["O", "4e", 0.2319, 0.7043, 0.4328], ["O", "4e", 0.2962, 0.5606, 0.9791], ["O", "4e", 0.3035, 0.0289, 0.9111], ["O", "4e", 0.3754, 0.2069, 0.4284], ["O", "4e", 0.4568, 0.0503, 0.2799], ["O", "4e", 0.4881, 0.185, 0.7973]], "relaxed_in": "r²SCAN", "starting_structure": "a calculated one from the Materials Project"}, "ground_state": {"method": "r²SCAN", "program": "our DFT code", "energy_above_hull_meV_per_atom": 0, "magnetic_order": "none"}, "notes_on_the_results": {"notes": ["Charges from +1 to −1 were calculated, in a supercell of 136 atoms whose images lie 12.0 Å apart. There, at one mean-value k-point, away from Γ, VASP relaxed eleven defect structures with PBEsol, and then, with r²SCAN, the best at each charge that the defect held. A relaxation stops, often at its first step in the second functional, once it is predicted to gain under 4 meV more in the first or 8 meV in the second, and that gain is counted. One that runs out of steps may have up to 50 meV left. The size correction (after Kumagai and Oba) uses a static permittivity of 18 to 37 by axis. Of three sites it is on the one that is lowest at a charge of +1, by 0.38 and 0.41 eV in PBEsol. Its other charges were started only there, and on another site its levels may differ. Of the twelve sites that O has, only three were calculated.", "VASP then ran HSE06 on four of the defect's structures and on the perfect cell, with the atoms held. Those are the states that were stable in r²SCAN or might become so, and the hybrid hasn't tested any other charge. The valence-band top is the perfect cell's highest level, moved by r²SCAN's step from its k-point to the true top, and the gap of 3.7 eV is HSE06's by our DFT code. These values leave out spin–orbit coupling, which narrows the ground state's gap by 0.17 eV.", "As the Fermi level rises through the gap, the defect's charge goes from +1 to 0. (+1/0) lies 2.84 eV above the valence-band top and 0.84 eV below the conduction-band bottom. No negative state was found to be stable in the gap (but no starting structure put a second electron into the first one's distortion).", "Counting from the valence-band top, the study from r²SCAN's energies, in the same gap, has (+1/0) at 2.64 eV. That study's energy at a charge of 0 isn't plain r²SCAN's, whose self-interaction tends to spread a carrier. The trapped electron's energy is taken from its orbital, as calculated in the same structure without that carrier.", "At a charge of +1, it has 1 Mo at 2.04 Å and 1 Bi at 2.47 Å, where O had 1 Mo at 1.88 Å and 1 Bi at 2.33 Å, and lies 0.6 Å off the site. At a charge of 0, with one unpaired electron and 77% of the atoms' spin on one Mo, it has 1 Mo at 2.06 Å and 1 Bi at 2.45 Å, where O had 1 Mo at 1.88 Å and 1 Bi at 2.33 Å, and lies 0.8 Å off the site.", "At a charge of −1, HSE06 leaves a force of 1.4 eV/Å, net of any in the perfect cell, on an atom of a localised state that misses being stable by 0.10 eV, so that state might gain up to some tenths of an eV by relaxing. With self-interaction taken out, the study in r²SCAN traps an electron 1.05 eV from the conduction-band bottom, at a charge of 0. Methods can differ by half an eV or more on such a carrier, even on one structure.", "At a charge of −1 the extra electrons spread widely from each of the search's usual starting structures that settled in PBEsol, whose conduction band lies too low. So three distorted starting structures were relaxed again at a k-point where that band lies 0.07 eV higher. The lowest structure that kept those electrons localised was relaxed in r²SCAN at the usual k-point, and kept them there too.", "Another form of this crystal is 1 meV per atom lower, so this one may be unstable to a distortion that this supercell can't hold.", "The remaining notes are on the crystal's structure and ground state.", "The ground state's band edges weren't searched for again with spin–orbit coupling, so its gap with that may be too wide.", "Without spin–orbit coupling, a wide gap in r²SCAN of an oxide of Bi is typically within about 10% of the measured edge of absorption."]}, "run_times": {"this_property": ["Our DFT code, r²SCAN single point (68 atoms, 12 k-points): 19 s on 16 vCPUs (AMD EPYC).", "Our DFT code, HSE06 single point with band energies (68 atoms, 6 k-points, bands at 3 k-points): 7.0 min on 32 vCPUs (AMD EPYC).", "Our DFT code, r²SCAN single point with band energies (68 atoms, 24 k-points, bands at 4 k-points): 31 s on 16 vCPUs (AMD EPYC).", "Our DFT code, r²SCAN DFPT Γ-point phonons, permittivity and Born charges with their ground state (68 atoms, 20 k-points, further k-points of its own for the field's response): 13 min on 16 vCPUs (AMD EPYC).", "pydefect, finite-size charge corrections, 16 runs: 2 to 6 s each on 4 vCPUs, summing to 44 s.", "Its runs, timed or not, include those on the perfect crystal, and the semilocal search for the defect's structures."]}}